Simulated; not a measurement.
{"formula": "Y5IrAu2", "space_group": "Pbam", "property": "optical response and colour of a metal", "method": {"name": "r²SCAN", "program": "dft", "known_error": "In our tests on 21 metals, its reflectance near 633 nm missed the measured one by 4 percentage points in the median, but by 19 to 28 in copper, TiN and AuAl₂, and in an earlier test by 38 in VN."}, "notes": ["The spectrum is that of independent particles, without local fields or spin–orbit coupling. The free electrons' damping isn't calculated, but taken as 0.1 eV. The transitions between bands are smeared by 0.1 eV, and their lifetimes, which would smooth peaks and dips, are left out.", "A reflectance is a flat surface's at normal incidence, and the colour is that of its mirror reflection in daylight. They and ε are means over polarisations. The film is free-standing and has that mean ε, and the sunlight is AM1.5G. The sphere is far smaller than the wavelength, and a value for a range is a mean over photon energy.", "r²SCAN puts the filled d bands of Au too high, so any transitions from them begin too low, in a true metal by some tenths of an eV.", "The lowest plasmon is taken as the first energy at which ε₁ rises through zero with an ε₂ under 2, or under 5 if that zero is sharp. The strongest peak of energy loss can lie far higher. Over 8 eV ε₁ often grazes zero, so the plasmon can be many eV wide, and another zero could have counted. Its energy hasn't been tested against measurement."], "caution": "The crystal's structure or ground state is in some doubt; see the notes after the results.", "structure": {"cell": {"a": 7.33, "b": 11.695, "c": 4.72}, "sites": [["Y", "2a", 0, 0, 0], ["Y", "4g", 0.1544, 0.2955, 0], ["Y", "4h", 0.1798, 0.5863, 0.5], ["Ir", "2c", 0, 0.5, 0], ["Au", "4h", 0.0645, 0.8374, 0.5]], "relaxed_in": "r²SCAN", "starting_structure": "a calculated one from the Alexandria database"}, "values": {"unscreened_plasma_energy_of_free_electrons_eV": 2.19, "least_unscreened_plasma_energy_over_polarisations_eV": 1.83, "polarisation_of_plasmon_and_onset": "along c", "lowest_plasmon_eV": 12.38, "interband_onset_eV": null, "reflectance_percent": {"450 nm": 38, "550 nm": 47, "633 nm": 53, "650 nm": 52}, "permittivity_at_633_nm": {"ε1": -2.5, "ε2": 15}, "interband_ε2": {"0.5 eV": 75, "0.75 eV": 46, "1 eV": 31, "1.25 eV": 23, "1.5 eV": 20, "2 eV": 15, "3 eV": 8.7, "5 eV": 7.8}, "plasmonic_quality_−ε1/ε2_at_633_nm": 0.16, "colour_CIELAB": {"L*": 75, "a*": 0, "b*": 10, "C*": 10}, "sunlight_absorbed_by_an_opaque_piece_percent": 46, "daylight_through_a_10_nm_film_percent": 34, "width_of_hyperbolic_range_eV": 0.0, "absorption_of_a_small_sphere_in_water_um2_per_um3": {"400 to 700 nm": 22, "700 to 1350 nm": 6.9}, "mean_interband_ε2_from_800_to_2500_nm": 36}, "ground_state": {"method": "r²SCAN", "program": "dft", "energy_above_hull_meV_per_atom": 13, "magnetic_order": "none"}, "notes_on_the_results": {"notes": ["The free electrons' plasma energy is 2.19 eV (1.8 along a, 1.8 along b and 2.8 along c). The plasmon is given for light polarised along c, where the crystal conducts best. That polarisation's ε₁ first rises through zero at 2.25 eV, but with an ε₂ of 7.7 that is too damped to count as a plasmon. The lowest zero that is sharp, or has little loss, is the plasmon at 12.38 eV.", "For light polarised along c, the ε₂ of the transitions between bands is already over 1 at 0.3 eV, the lowest energy that is looked at, so no onset is given. A clear window, in which it stays under 1 just above the plasmon, is looked for only where the plasmon lies under 5 eV.", "At 633 nm, by axis, ε is 0.84 + 16i along a, −5.5 + 21i along b and −2.8 + 9.8i along c. Depending on the polarisation, it reflects 49% along a, 60% along b and 49% along c, a contrast of 11 points.", "The absorption of a small sphere of it in water has no strong, clear peak between 0.5 and 5 eV, but rises to 55 μm² per μm³ by 5 eV. The sphere's plasmon needs ε₁ near −3.5 and a small ε₂.", "From 2.11 eV to 3.42 eV, ε₁ is negative for one polarisation and positive for another, and that is the widest of several such stretches. But to count as hyperbolic it has to be larger in size than ε₂ in both, and no such range is 0.05 eV wide. Within that stretch it comes nearest at 2.65 eV, where ε is −1.4 + 11i along a, −2.5 + 7.8i along b and 1.9 + 6.5i along c.", "The remaining notes are on the crystal's structure and ground state.", "Another structure of this formula, one built by analogy with a form of Ce₅IrGe₂, in space group Pnma, lies 13 meV per atom below the crystal."]}, "run_times": {"this_property": ["r²SCAN single point with independent-particle optics (16 atoms, 150 k-points, 75-point k-mesh for the optics, 284 bands, k·p interpolation between the k-points): 4.2 min on 4 vCPUs (Intel Xeon)."]}}